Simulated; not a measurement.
{"formula": "Rb2TlCrBr6", "space_group": "P2_1/c", "property": "Bader charges", "method": {"name": "r²SCAN+U+rVV10 (U = 1 eV on Cr), with Bader's analysis of the density", "program": "our DFT code", "known_error": "In our tests on over 100 crystals, our DFT code's and VASP's mean charges of an element differed by 0.01 e in the median, and by about 0.3 e at most, in perchlorates, where our DFT code's match a calculation with all the electrons."}, "notes": ["A Bader charge is not an oxidation state: in a salt it's usually smaller, and in an alloy it also counts how the atoms share the space.", "Our own script averages the atoms' charges, and gives any maximum of the density on a bond between two like atoms of a non-metal or metalloid to those atoms.", "The values leave out spin–orbit coupling.", "The remaining notes are on the crystal's structure and ground state.", "In our tests on five chlorides and bromides, the gap in r²SCAN with a U was up to 1.5 eV too narrow.", "r²SCAN+U+rVV10 can choose the wrong magnetic order, or give one to a crystal that really has none."], "values": {"mean_charges_e": {"Rb": 0.86, "Tl": 0.69, "Cr": 1.5, "Br": -0.65}, "mean_basin_volumes_Å3": {"Rb": 29.2, "Tl": 30.0, "Cr": 10.3, "Br": 38.7}}, "structure": {"cell": {"a": 7.507, "b": 8.051, "c": 13.411, "beta": 124.46}, "sites": [["Rb", "4e", 0.2829, 0.0763, 0.754], ["Tl", "2a", 0, 0, 0], ["Cr", "2d", 0.5, 0, 0.5], ["Br", "4e", 0.1987, 0.0111, 0.2779], ["Br", "4e", 0.2563, 0.6643, 0.0381], ["Br", "4e", 0.3737, 0.2294, 0.0374]], "relaxed_in": "r²SCAN+U+rVV10 (U = 1 eV on Cr)", "starting_structure": "a calculated one from the Alexandria database"}, "ground_state": {"method": "r²SCAN+U+rVV10", "program": "our DFT code", "energy_above_hull_meV_per_atom": 29, "magnetic_order": "antiferromagnetic"}, "run_times": {"this_property": ["Our DFT code, r²SCAN+U+rVV10 single point with Bader charges (40 atoms, 32 k-points, spin-polarised): 2.2 min on 16 vCPUs (Intel Xeon)."]}}